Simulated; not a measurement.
{"formula": "Cu2FeTi3(PO4)6", "space_group": "P1", "property": "Bader charges", "method": {"name": "r²SCAN+U (U = 3 eV on Cu, 2.5 eV on Fe and 1.4 eV on Ti), with Bader's analysis of the density", "program": "our DFT code", "known_error": "In our tests on over 100 crystals, our DFT code's and VASP's mean charges of an element differed by 0.01 e in the median, and by about 0.3 e at most, in perchlorates, where our DFT code's match a calculation with all the electrons."}, "notes": ["Sites are numbered by element in the order of the structure's list, and are given only where an element's atoms differ by 0.05 e or more.", "A Bader charge is not an oxidation state: in a salt it's usually smaller, and in an alloy it also counts how the atoms share the space.", "Our own script averages the atoms' charges, and gives any maximum of the density on a bond between two like atoms of a non-metal or metalloid to those atoms.", "Electrons between the atoms, as in an electride, count as an atom's unless the density has a maximum there.", "The remaining notes are on the crystal's structure and ground state.", "r²SCAN+U can choose the wrong magnetic order, or give one to a crystal that really has none.", "With a U, an order of the d orbitals can distort a crystal far more than it really does."], "caution": "The crystal's structure or ground state is in some doubt; see the notes after the results.", "structure": {"cell": {"a": 8.44, "b": 8.561, "c": 8.579, "alpha": 60.21, "beta": 61.04, "gamma": 60.48}, "sites": [["Cu", "1a", 0, 0, 0], ["Cu", "1a", 0.4817, 0.5662, 0.3649], ["Fe", "1a", 0.4283, 0.8688, 0.8458], ["Ti", "1a", 0.0739, 0.6491, 0.6447], ["Ti", "1a", 0.564, 0.153, 0.1414], ["Ti", "1a", 0.9141, 0.3701, 0.3652], ["P", "1a", 0.2317, 0.9811, 0.2397], ["P", "1a", 0.2366, 0.5544, 0.9635], ["P", "1a", 0.2531, 0.2625, 0.5335], ["P", "1a", 0.7409, 0.7608, 0.459], ["P", "1a", 0.7502, 0.4631, 0.0306], ["P", "1a", 0.7568, 0.0422, 0.7537], ["O", "1a", 0.0569, 0.1342, 0.3099], ["O", "1a", 0.0619, 0.5037, 0.1223], ["O", "1a", 0.0733, 0.3285, 0.4846], ["O", "1a", 0.2153, 0.9688, 0.0759], ["O", "1a", 0.2223, 0.746, 0.9512], ["O", "1a", 0.2382, 0.0994, 0.7212], ["O", "1a", 0.2468, 0.5719, 0.7725], ["O", "1a", 0.2489, 0.7855, 0.403], ["O", "1a", 0.2652, 0.4297, 0.5456], ["O", "1a", 0.4169, 0.019, 0.181], ["O", "1a", 0.4205, 0.391, 0.0043], ["O", "1a", 0.4313, 0.205, 0.3709], ["O", "1a", 0.5587, 0.8102, 0.6162], ["O", "1a", 0.567, 0.6237, 0.001], ["O", "1a", 0.5748, 0.0079, 0.8083], ["O", "1a", 0.741, 0.4372, 0.2275], ["O", "1a", 0.7425, 0.6004, 0.4237], ["O", "1a", 0.7506, 0.931, 0.271], ["O", "1a", 0.757, 0.2332, 0.5931], ["O", "1a", 0.7643, 0.2703, 0.0445], ["O", "1a", 0.7725, 0.0483, 0.9244], ["O", "1a", 0.9194, 0.7016, 0.5078], ["O", "1a", 0.9303, 0.5044, 0.8739], ["O", "1a", 0.9355, 0.8794, 0.6951]], "relaxed_in": "r²SCAN+U (U = 3 eV on Cu, 2.5 eV on Fe and 1.4 eV on Ti)", "starting_structure": "a calculated one from the Materials Project"}, "values": {"mean_charges_e": {"Cu": 1.08, "Fe": 2.08, "Ti": 2.51, "P": 3.91, "O": -1.47}, "charges_of_unlike_sites_e": {"Cu1": 1.24, "Cu2": 0.93, "O1": -1.48, "O2": -1.47, "O3": -1.44, "O4": -1.49, "O5": -1.48, "O6": -1.5, "O7": -1.44, "O8": -1.47, "O9": -1.48, "O10": -1.44, "O11": -1.43, "O12": -1.44, "O13": -1.49, "O14": -1.51, "O15": -1.5, "O16": -1.46, "O17": -1.46, "O18": -1.47, "O19": -1.46, "O20": -1.47, "O21": -1.46, "O22": -1.46, "O23": -1.46, "O24": -1.44}, "mean_basin_volumes_Å3": {"Cu": 13.0, "Fe": 7.5, "Ti": 6.7, "P": 2.8, "O": 15.3}}, "ground_state": {"method": "r²SCAN+U", "program": "our DFT code", "energy_above_hull_meV_per_atom": 17, "magnetic_order": "ferrimagnetic", "kind_of_order_is_decided_in_this_method": false}, "notes_on_the_results": {"notes": ["The remaining notes are on the crystal's structure and ground state.", "The crystal's relaxation moved far from the starting structure.", "The crystal's relaxation began in space group R3 with 36 atoms in the primitive cell, and didn't keep that symmetry.", "The lowest calculated mixture of competing phases rests on the fitted energy of Cu, with which that metal's compounds are usually off by 0.1 eV for each of its atoms, and seldom by over 0.3. Alloys and other metal-rich compounds of Cu are left out in r²SCAN+U, and one of them might lower the mixture.", "The magnetic order is undecided, since the lowest states are too close to rank with confidence.", "The ground state's Fermi level lies less than 0.1 eV above a gap of about 1.0 eV, with 1 electron between them for every 36 atoms, and less than 0.1 eV below a gap of about 1.3 eV, with 1 hole between them for every 36 atoms.", "The crystal comes out as a metal with its U, which suits insulators: a U favours moments, and an order of charges or orbitals that would open a gap can be missed."]}, "run_times": {"this_property": ["Our DFT code, r²SCAN+U single point with Bader charges (36 atoms, 6×6×6 k-mesh, spin-polarised): 12 min on 16 vCPUs (AMD EPYC)."]}}